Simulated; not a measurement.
{"formula": "ZnS", "space_group": "P3m1", "property": "point defect", "of": {"defect": "Cl on S's site", "site": ["S", "1a", 0, 0, 0.3442]}, "method": {"name": "r²SCAN supercell at one k-point, searched from several starting structures in PBEsol, corrected for its size, and set against HSE06's band edges", "program": "VASP 6.6.1, with our DFT code for the band edges and the permittivity, and pydefect 0.10.1 for the correction"}, "notes": ["The remaining notes are on the crystal's structure and ground state.", "The gap in r²SCAN is typically 20 to 30% too narrow, by our tests."], "caution": "Some of these results are doubtful; see the notes after them.", "structure": {"cell": {"a": 3.81, "c": 24.91}, "sites": [["Zn", "1a", 0, 0, 0], ["Zn", "1a", 0, 0, 0.2504], ["Zn", "1a", 0, 0, 0.6253], ["Zn", "1b", "1/3", "2/3", 0.1251], ["Zn", "1b", "1/3", "2/3", 0.3755], ["Zn", "1b", "1/3", "2/3", 0.7502], ["Zn", "1c", "2/3", "1/3", 0.5004], ["Zn", "1c", "2/3", "1/3", 0.8751], ["S", "1a", 0, 0, 0.0937], ["S", "1a", 0, 0, 0.3442], ["S", "1a", 0, 0, 0.719], ["S", "1b", "1/3", "2/3", 0.2189], ["S", "1b", "1/3", "2/3", 0.4691], ["S", "1b", "1/3", "2/3", 0.8439], ["S", "1c", "2/3", "1/3", 0.594], ["S", "1c", "2/3", "1/3", 0.9688]], "relaxed_in": "r²SCAN", "starting_structure": "a calculated one from the Materials Project"}, "values": {"host_band_gap_eV": 3.38, "stable_charges": [1, 0, -1], "transition_levels": [{"charges": "+1/0", "above_valence_band_eV": 3.35, "below_conduction_band_eV": 0.04, "kind": "shallow donor"}, {"charges": "0/-1", "above_valence_band_eV": 3.37, "below_conduction_band_eV": 0.02}], "formation_energy_with_fermi_level_at_valence_band_top_eV": {"+1": -1.44, "0": 1.91, "-1": 5.27}, "formation_energy_with_fermi_level_in_mid_gap_eV": 0.25, "growth_for_these_energies": {"favours_the_defect": "most", "chemical_potentials_from_elements_at_0_K_eV": {"Cl": -2.07, "S": -1.96}, "in_equilibrium_with": ["elemental Zn", "solid ZnCl₂ from the Materials Project"]}}, "measured": ["Measured on ZnS (phase not stated): defect level below the conduction band 0.1 eV (for Cl, donor, Cl on S site).", "Measured on ZnS (phase not stated): defect level below the conduction band 100 meV (for Cl, donor, anion site)."], "ground_state": {"method": "r²SCAN", "program": "our DFT code", "energy_above_hull_meV_per_atom": 0, "magnetic_order": "none"}, "notes_on_the_results": {"notes": ["Charges from +1 to −1 were calculated, in a supercell of 112 atoms whose images lie 10.1 Å apart. There, at one mean-value k-point, away from Γ, VASP relaxed 13 defect structures with PBEsol, and then, with r²SCAN, the best at each charge that the defect held. A relaxation stops, often at its first step in the second functional, once it is predicted to gain under 4 meV more in the first or 8 meV in the second, and that gain is counted. One that runs out of steps may have up to 50 meV left. The size correction (after Kumagai and Oba) uses a static permittivity of 8.5 to 8.6 by axis. Of three sites it is on the one that is lowest at a charge of +1, by 0.02 and 0.02 eV in PBEsol. Its other charges were started only there, and on another site its levels may differ. Of the eight sites that S has, only three were calculated.", "Aligned by the mean electrostatic potential, HSE06's valence-band top lies 0.46 eV below r²SCAN's, and its conduction-band bottom 0.20 eV above r²SCAN's, whose gap is 2.72 eV with the supercell's settings. Unless it is said below, a deep level stays put while those edges move, so its depth changes by that edge's shift.", "The level (+1/0) is shallow: no deeper state of its electron was found by a search that began in PBEsol, and a hydrogen-like model with a calculated band mass of 0.2 free-electron masses binds it by roughly 0.039 eV.", "At a charge of +1, it has 4 Zn at 2.55 to 2.59 Å, where S had 4 Zn at 2.33 Å. At a charge of −1, it has 3 Zn at 2.30 to 2.59 Å, where S had 4 Zn at 2.33 Å (of which 1 Zn is now 3.17 Å away), and lies 0.9 Å off the site, and one Zn atom has moved 1.2 Å off its site.", "At a charge of −1 the extra electrons spread widely from each of the search's usual starting structures that settled in PBEsol, whose conduction band lies too low. So four distorted starting structures were relaxed again at a k-point where that band lies 0.62 eV higher. The lowest structure that kept those electrons localised was relaxed in r²SCAN at the usual k-point, and kept them there too.", "Cl₂ is taken as no richer than at 1000 K and 1 bar, and all else is at 0 K. With the Fermi level less than 1.44 eV above the valence-band top its energy is below zero, so it would form until it had pushed the Fermi level back.", "The level (0/−1) lies so near the conduction-band bottom that the charge −1 may not be stable. Only the nearest neighbours are listed, so longer bonds may be left out. HSE06 often makes so wide a gap too narrow, by a few tenths of an eV or, in the widest, by over 2 eV, so levels may lie further from one edge or both than is given, and one just inside the true gap may be missed. The edges' error also passes into the formation energies of charged states, and of those with a shallow or localised carrier.", "Another form of this crystal is 1 meV per atom lower, so this one may be unstable to a distortion that this supercell can't hold."], "on_the_method": {"known_error": "Twenty donors' levels were 0.15 eV from measured ones on average, but the seven deeper than 0.1 eV were 0.4 off and the worst 1.4; formation energies were 0.5 eV off for Schottky and Frenkel pairs, nearly all in halides, and a like calculation of neutral oxygen vacancies was 0.8 eV off."}}, "run_times": {"this_property": ["Our DFT code, r²SCAN single point (16 atoms, 36 k-points): 10 s on 4 vCPUs (AMD EPYC).", "Our DFT code, HSE06 single point (16 atoms, 36 k-points): 42 s on 16 vCPUs (AMD EPYC).", "Our DFT code, r²SCAN single point with band energies (16 atoms, 144 k-points, bands at 4 k-points): 22 s on 4 vCPUs (AMD EPYC).", "Our DFT code, r²SCAN DFPT Γ-point phonons, permittivity and Born charges with their ground state (16 atoms, 98 k-points, further k-points of its own for the field's response): 89 s on 16 vCPUs (AMD EPYC).", "pydefect, finite-size charge corrections, 17 runs: 2 to 8 s each on 4 vCPUs (AMD EPYC), summing to 55 s.", "Its runs, timed or not, include those on the perfect crystal, and any on an element, but not those behind its hull of competing phases."]}}